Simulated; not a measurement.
{"series": "Ge on In in InAs", "what_changes": "the dopant's concentration, and with it the shape of its ordered array", "about": "These values are gathered from the members' own records, and the series may have further members that aren't given here. A pair of members is compared in the methods that have both. The methods disagree on it if two put it in opposite orders, each by more than any stated margin, and it's otherwise too close to tell if one is within that margin. Signs are counted likewise. A percentage is null where the mean size is within the margin. Agreement between methods doesn't show that they're right.", "quantities": [{"quantity": "free electrons for each dopant, with holes negative", "methods_and_checks": ["Plane-wave PAW calculations in VASP 6.6.1 (our patched build) of ordered supercells with the undoped lattice, on r²SCAN's structures (with rVV10 in a layered host), with no spin–orbit coupling. Our own script unfolds their bands onto the host's."], "members": [{"member": "1.56% of the In sites (2.8×10²⁰ cm⁻³)", "r²SCAN": 1.0, "TASK": 1.0, "LAK": 1.0}, {"member": "3.12% of the In sites (5.6×10²⁰ cm⁻³)", "HSE06": 1.0, "r²SCAN": 1.0, "TASK": 1.0, "LAK": 1.0}, {"member": "3.7% of the In sites (6.6×10²⁰ cm⁻³)", "note": "In TASK and LAK its carriers are neither clearly free nor clearly bound. In TASK and LAK a band edge isn't well defined. In r²SCAN the gap is inverted.", "HSE06": 1.0, "r²SCAN": 1.0}, {"member": "6.25% of the In sites (1.1×10²¹ cm⁻³)", "note": "In r²SCAN the gap is inverted.", "HSE06": 1.0, "r²SCAN": 1.0, "TASK": 1.0, "LAK": 1.0}], "agreement": {"margin": 0.15, "all methods": {"on_each_member's_sign": {"agree": 4, "disagree": 0}, "on_each_pair's_order": {"agree": 0, "disagree": 0, "too_close_to_tell": 5}}, "TASK against r²SCAN": {"on_each_member's_sign": {"agree": 3, "disagree": 0}, "on_each_pair's_order": {"agree": 0, "disagree": 0, "too_close_to_tell": 3}, "mean_difference": 0.0, "mean_absolute_difference_as_percent_of_the_mean_size": 0.0, "mean_absolute_difference_in_changes_between_members_as_percent_of_their_mean_size": null}, "LAK against r²SCAN": {"on_each_member's_sign": {"agree": 3, "disagree": 0}, "on_each_pair's_order": {"agree": 0, "disagree": 0, "too_close_to_tell": 3}, "mean_difference": 0.0, "mean_absolute_difference_as_percent_of_the_mean_size": 0.0, "mean_absolute_difference_in_changes_between_members_as_percent_of_their_mean_size": null}, "HSE06 against r²SCAN": {"on_each_member's_sign": {"agree": 3, "disagree": 0}, "on_each_pair's_order": {"agree": 0, "disagree": 0, "too_close_to_tell": 3}, "mean_difference": 0.0, "mean_absolute_difference_as_percent_of_the_mean_size": 0.0, "mean_absolute_difference_in_changes_between_members_as_percent_of_their_mean_size": null}}}, {"quantity": "the change in the gap between the host's band edges, at the undoped lattice, in eV", "methods_and_checks": ["Plane-wave PAW calculations in VASP 6.6.1 (our patched build) of ordered supercells with the undoped lattice, on r²SCAN's structures (with rVV10 in a layered host), with no spin–orbit coupling. Our own script unfolds their bands onto the host's. None of these functionals has the carriers' dynamical screening, which narrows a real doped crystal's gap, and only the hybrid has part of their exchange. The gap's narrowing by carriers missed our check: for Si in β-Ga₂O₃ and Zn in GaAs, HSE06 gave only about 12% of that inferred from measurements, and the meta-GGAs about 5%. For 11 isovalent dopants in tetrahedral hosts and In₂O₃, HSE06's change of gap, with the lattice free, always had the measured sign, and a median error of 0.02 eV, or 18% (15 to 34% in the meta-GGAs). It missed our check on the differences between one host's dopants. The array's shape matters. For 147 dopants in two shapes of cell, scaled to one concentration, r²SCAN's change of gap differed by a median of 0.012 eV (28% of it), and for one in ten by over 0.04 eV, or more than its own size. The edges are the host's own, at Γ and at Γ, and each is the mean of any states that the dopant splits, at one k-point of the cell. Its own states, a split-off one or another valley may lie further into the gap."], "members": [{"member": "1.56% of the In sites (2.8×10²⁰ cm⁻³)", "r²SCAN": -0.076, "TASK": -0.106, "LAK": -0.092}, {"member": "3.12% of the In sites (5.6×10²⁰ cm⁻³)", "HSE06": -0.158, "r²SCAN": -0.131, "TASK": -0.18, "LAK": -0.156}, {"member": "3.7% of the In sites (6.6×10²⁰ cm⁻³)", "note": "In TASK and LAK its carriers are neither clearly free nor clearly bound. In TASK and LAK a band edge isn't well defined. In r²SCAN the gap is inverted.", "HSE06": -0.269, "r²SCAN": -0.206}, {"member": "6.25% of the In sites (1.1×10²¹ cm⁻³)", "note": "In r²SCAN the gap is inverted.", "HSE06": -0.236, "r²SCAN": -0.2, "TASK": -0.268, "LAK": -0.23}], "agreement": {"margin": 0.01, "all methods": {"on_each_member's_sign": {"agree": 4, "disagree": 0}, "on_each_pair's_order": {"agree": 4, "disagree": 0, "too_close_to_tell": 1}}, "TASK against r²SCAN": {"on_each_member's_sign": {"agree": 3, "disagree": 0}, "on_each_pair's_order": {"agree": 3, "disagree": 0}, "mean_difference": -0.049, "mean_absolute_difference_as_percent_of_the_mean_size": 36.1, "mean_absolute_difference_in_changes_between_members_as_percent_of_their_mean_size": 30.6}, "LAK against r²SCAN": {"on_each_member's_sign": {"agree": 3, "disagree": 0}, "on_each_pair's_order": {"agree": 3, "disagree": 0}, "mean_difference": -0.0237, "mean_absolute_difference_as_percent_of_the_mean_size": 17.4, "mean_absolute_difference_in_changes_between_members_as_percent_of_their_mean_size": 11.3}, "HSE06 against r²SCAN": {"on_each_member's_sign": {"agree": 3, "disagree": 0}, "on_each_pair's_order": {"agree": 2, "disagree": 0, "too_close_to_tell": 1}, "mean_difference": -0.042, "mean_absolute_difference_as_percent_of_the_mean_size": 23.5, "mean_absolute_difference_in_changes_between_members_as_percent_of_their_mean_size": 48.0}}}, {"quantity": "the change in the gap once the lattice is free, in eV", "methods_and_checks": ["Plane-wave PAW calculations in VASP 6.6.1 (our patched build) of ordered supercells with the undoped lattice, on r²SCAN's structures (with rVV10 in a layered host), with no spin–orbit coupling. Our own script unfolds their bands onto the host's. None of these functionals has the carriers' dynamical screening, which narrows a real doped crystal's gap, and only the hybrid has part of their exchange. The gap's narrowing by carriers missed our check: for Si in β-Ga₂O₃ and Zn in GaAs, HSE06 gave only about 12% of that inferred from measurements, and the meta-GGAs about 5%. For 11 isovalent dopants in tetrahedral hosts and In₂O₃, HSE06's change of gap, with the lattice free, always had the measured sign, and a median error of 0.02 eV, or 18% (15 to 34% in the meta-GGAs). It missed our check on the differences between one host's dopants. The array's shape matters. For 147 dopants in two shapes of cell, scaled to one concentration, r²SCAN's change of gap differed by a median of 0.012 eV (28% of it), and for one in ten by over 0.04 eV, or more than its own size. The edges are the host's own, at Γ and at Γ, and each is the mean of any states that the dopant splits, at one k-point of the cell. Its own states, a split-off one or another valley may lie further into the gap. To that is added the undoped host's change of gap, in r²SCAN, under the strain that would free the doped cell."], "members": [{"member": "3.12% of the In sites (5.6×10²⁰ cm⁻³)", "HSE06": -0.15, "r²SCAN": -0.123, "TASK": -0.172, "LAK": -0.148}, {"member": "3.7% of the In sites (6.6×10²⁰ cm⁻³)", "note": "In TASK and LAK its carriers are neither clearly free nor clearly bound. In TASK and LAK a band edge isn't well defined. In r²SCAN the gap is inverted.", "HSE06": -0.258, "r²SCAN": -0.195}, {"member": "6.25% of the In sites (1.1×10²¹ cm⁻³)", "note": "In r²SCAN the gap is inverted.", "HSE06": -0.219, "r²SCAN": -0.183, "TASK": -0.251, "LAK": -0.213}], "agreement": {"margin": 0.01, "all methods": {"on_each_member's_sign": {"agree": 3, "disagree": 0}, "on_each_pair's_order": {"agree": 3, "disagree": 0}}, "r²SCAN against HSE06": {"on_each_member's_sign": {"agree": 3, "disagree": 0}, "on_each_pair's_order": {"agree": 3, "disagree": 0}, "mean_difference": 0.042, "mean_absolute_difference_as_percent_of_the_mean_size": 20.1, "mean_absolute_difference_in_changes_between_members_as_percent_of_their_mean_size": 33.3}, "TASK against HSE06": {"on_each_member's_sign": {"agree": 2, "disagree": 0}, "on_each_pair's_order": {"agree": 1, "disagree": 0}, "mean_difference": -0.027, "mean_absolute_difference_as_percent_of_the_mean_size": 14.6, "mean_absolute_difference_in_changes_between_members_as_percent_of_their_mean_size": 14.5}, "LAK against HSE06": {"on_each_member's_sign": {"agree": 2, "disagree": 0}, "on_each_pair's_order": {"agree": 1, "disagree": 0}, "mean_difference": 0.004, "mean_absolute_difference_as_percent_of_the_mean_size": 2.2, "mean_absolute_difference_in_changes_between_members_as_percent_of_their_mean_size": 5.8}}}, {"quantity": "the lattice's mean linear strain over the dopants' density, in Å³", "methods_and_checks": ["r²SCAN in VASP 6.6.1 (our patched build): the stress of an ordered supercell, relaxed at the undoped lattice, over the host's stiffness. Against measured lattices, for 17 dopants in Si, Ge, diamond, GaAs, GaSb and two oxides, the median error in the strain over the dopants' density was 0.25 Å³, or 9%, with every sign right, which passed our check. In those oxides, Nb's in SrTiO₃ was 1% too large, and Sn's in In₂O₃ 37% too small. It has no layered host. "], "members": [{"member": "3.12% of the In sites (5.6×10²⁰ cm⁻³)", "r²SCAN": -0.89}, {"member": "3.7% of the In sites (6.6×10²⁰ cm⁻³)", "note": "In TASK and LAK its carriers are neither clearly free nor clearly bound. In TASK and LAK a band edge isn't well defined. In r²SCAN the gap is inverted.", "r²SCAN": -1.01}, {"member": "6.25% of the In sites (1.1×10²¹ cm⁻³)", "note": "In r²SCAN the gap is inverted.", "r²SCAN": -0.93}]}]}